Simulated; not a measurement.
{"formula": "La2CoGaO6", "space_group": "R-3", "property": "orbital make-up of the electronic states", "method": {"name": "r²SCAN+U (U = 2.3 eV on Co), with Löwdin's projections of the states", "program": "our DFT code", "known_error": "In our tests on eleven compounds of Cr to Ni, VASP's U, which acts on other orbitals than our DFT code's, gave the d states 1 to 9 points more of the valence edge, in one made the lowest empty state another band's, and moved the d states' centre up by up to 0.4 eV and the anion's p down by up to 0.6 in the five where those were compared, while another choice of orbitals often changes a share by 10 to 60% of itself."}, "notes": ["Our DFT code projects the states on free atoms' orbitals, made orthogonal by Löwdin's method, and our own script averages over energy, so counts and shares are approximate.", "A shell's centre is the mean energy of the middle 80% of its filled states, over all its element's atoms, and its marks are the means around their 10% and 90% points. Its count includes its share of the bonds, so a formally empty shell has one too.", "What a shell has below the lowest energy that is counted, as in the 2s bands of N, O and F, is left out, so its count can be short.", "Energies are from the valence-band top, and states are counted down to −12 eV, or −17 for Ga 4s. A shell may have gaps between its marks, so its centre is a mean and needn't be a level. Weight in a distant band can pull a mark far out, and the centre too.", "The U lowers the filled states of the shell that it acts on and raises the empty ones, so these figures depend on its size.", "The shares of the highest filled and the lowest empty state are means over any states that are degenerate with them. Those within 0.3 eV can differ, since a flatter band nearby can outweigh that state.", "The rest of the states lies in shells that aren't named, such as most elements' outer s, or in no orbital, as between the atoms. Most metals' empty p shells aren't projected on, so their neighbours' counts and shares take in part of that weight.", "The d shell of La is wide enough to take in part of the neighbours' states, so its weight in the filled states can be too high.", "The f shell of La is empty in the free atom, so its count is mixed in from other states, and its weight in the filled states depends much on the projection.", "The remaining notes are on the crystal's structure and ground state.", "In a compound of low-spin Fe, Co or Ni without moments, the gap in r²SCAN+U can be too wide as well as too narrow."], "structure": {"cell": {"a": 5.466, "c": 13.174}, "sites": [["La", "6c", 0, 0, 0.2495], ["Co", "3a", 0, 0, 0], ["Ga", "3b", 0, 0, 0.5], ["O", "18f", 0.0041, 0.4488, 0.7493]], "relaxed_in": "r²SCAN+U (U = 2.3 eV on Co)", "starting_structure": "a calculated one from the Materials Project"}, "values": {"filled_shells": {"La 5d": {"electrons_per_atom": 1.1, "centre_eV": -2.62, "lower_mark_eV": -4.7, "upper_mark_eV": -0.7}, "La 4f": {"electrons_per_atom": 0.2, "centre_eV": -1.77, "lower_mark_eV": -4.2, "upper_mark_eV": -0.4}, "Co 3d": {"electrons_per_atom": 7.1, "centre_eV": -2.0, "lower_mark_eV": -4.2, "upper_mark_eV": -0.2}, "Ga 4s": {"electrons_per_atom": 0.4, "centre_eV": -6.39, "lower_mark_eV": -7.0, "upper_mark_eV": -3.7}, "Ga 4p": {"electrons_per_atom": 0.7, "centre_eV": -4.09, "lower_mark_eV": -5.2, "upper_mark_eV": -1.6}, "O 2p": {"electrons_per_atom": 4.9, "centre_eV": -2.27, "lower_mark_eV": -4.8, "upper_mark_eV": -0.5}}, "shares_within_0.3_eV_of_the_valence_band_top_percent": {"O 2p": 52, "Co 3d": 42, "La 5d": 3, "La 4f": 1, "the rest": 2}, "shares_within_0.3_eV_of_the_conduction_band_bottom_percent": {"Co 3d": 68, "O 2p": 15, "Ga 4s": 7, "La 4f": 1, "Ga 4p": 1, "the rest": 8}, "shares_of_the_highest_filled_state_percent": {"O 2p": 49, "Co 3d": 46, "La 5d": 2, "La 4f": 1, "the rest": 1}, "shares_of_the_lowest_empty_state_percent": {"Co 3d": 69, "O 2p": 12, "Ga 4s": 9, "La 4f": 1, "the rest": 9}}, "ground_state": {"method": "r²SCAN+U", "program": "our DFT code", "energy_above_hull_meV_per_atom": 0, "magnetic_order": "none"}, "notes_on_the_results": {"notes": ["The remaining notes are on the crystal's structure and ground state.", "The crystal's relaxation began in space group P-1 with 40 atoms in the primitive cell, and ended within 0.03 Å of the higher symmetry of space group R-3."]}, "run_times": {"this_property": ["Our DFT code, r²SCAN+U single point with density of states (40 atoms, 108 k-points, 576-point k-mesh for the density of states): 15 min on 32 vCPUs (Intel Xeon)."]}}